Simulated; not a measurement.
{"formula": "Sr2EuSbBr3", "space_group": "P4/mmm", "property": "magnetocrystalline anisotropy and orbital moments", "method": {"name": "r²SCAN with spin–orbit coupling, in the projected form, by second variation, and then self-consistently", "program": "dft", "known_error": "On insulators of Gd and Eu in our tests, the results that passed our checks missed the measured anisotropy by up to 0.4 meV for each such atom. r²SCAN has no unique form for spins that can tilt. On 60 random magnets with small cells, in the DFT code but with older PAW data and coarser k-meshes, the spin–orbit part in its multicollinear form, which we trust less, differed from the projected form's by a median of 21%, and had the other sign for 6."}, "notes": ["These values belong to the calculated collinear order, which may well not be the real one, and another order would have others.", "In the calculated order, spins are opposed in all of the Eu–Eu pairs at 6.33 Å and in none at 6.36 Å. The real crystal's pattern can be another.", "A half-filled f shell has next to no orbital moment, so its own anisotropy is small. In our tests on gadolinium and on compounds of it and of europium, the results that passed our checks missed the measured anisotropy by up to 0.4 meV for each such atom in insulators, in r²SCAN, and by up to 1.8 in metals, in PBEsol. Semilocal functionals put europium's filled f levels too high, so where they come near the Fermi level the miss can be larger. In our tests on its compounds they mostly came so near that no result passed them.", "The anisotropy is for 0 K, and includes the dipolar energy. We haven't tested the orbital moments against measurements.", "The remaining notes are on the crystal's structure and ground state.", "r²SCAN can make the volume of a compound of divalent Eu 5% too small.", "r²SCAN puts europium's filled 4f states too high, so the real gap may be much wider than r²SCAN's.", "With spin–orbit coupling a gap in r²SCAN+rVV10 is usually too narrow, so it needn't be nearer the real one than the gap without.", "r²SCAN+rVV10 can choose the wrong magnetic order, or give one to a crystal that really has none."], "structure": {"cell": {"a": 6.363, "c": 6.333}, "sites": [["Sr", "2e", 0, 0.5, 0.5], ["Eu", "1a", 0, 0, 0], ["Sb", "1b", 0, 0, 0.5], ["Br", "1d", 0.5, 0.5, 0.5], ["Br", "2f", 0, 0.5, 0]], "relaxed_in": "r²SCAN+rVV10", "starting_structure": "a calculated one from the Open Quantum Materials Database"}, "values": {"anisotropy_constant_MJ_per_m3": -0.41, "anisotropy_energy_meV_per_magnetic_atom": -0.66, "easy_plane_at_right_angles_to": "c", "direction_is_clear_of_the_known_error": true, "orbital_moments_μB": {"spins along c": {"Eu": 0.001}, "spins along a": {"Eu": -0.017}}}, "ground_state": {"method": "r²SCAN+rVV10", "program": "dft", "energy_above_hull_meV_per_atom": 42, "magnetic_order": "antiferromagnetic"}, "notes_on_the_results": {"notes": ["Spin–orbit coupling is added to the collinear state by second variation, and then self-consistently. In r²SCAN the spin moments within atomic spheres are Eu ±6.92 μB. Without spin–orbit coupling, and on a rough k-mesh, the gap is about 0.7 eV. With the coupling, the narrowest in the self-consistent runs is 0.40 eV.", "The spins lie in the plane at right angles to c. Along c they cost 0.66 meV per magnetic atom more, so K = −0.41 MJ/m³.", "In meV per magnetic atom, the energy along a less that along c is made of −0.56 from spin–orbit coupling in second variation, −0.03 from making it self-consistent and −0.07 from the dipolar fields between the atoms (without a sample's shape). Half the change in each element's spin–orbit energy is Sr +0.03, Eu −0.66, Sb +0.02, Br +0.04. That splits what two elements cause together equally between them, and would add up to the first part if second order were exact.", "Orbital moments are means over a site's atoms, projected on orthogonalised (Löwdin) atomic orbitals, in second variation, and positive where parallel to the atom's spin.", "The dipolar part is summed over the spin density of the run without spin–orbit coupling. It leaves out each atom's field on itself, taking an atom to be all the points that lie nearest to it.", "In its projected form, r²SCAN sees the spin density only along the direction that is being tested, so a tilt of the spins away from that direction has no exchange field.", "The finest k-mesh has 600 points, with a smearing of 0.05 eV. The directions are compared by their free energies at that smearing. The PAW data and the cutoff, of 363 eV, are the defaults of the DFT code."]}, "run_times": {"this_property": ["r²SCAN single point (14 atoms, 75 k-points, spin-polarised): 6 s on 16 vCPUs (Intel Xeon).", "NumPy and SciPy, dipolar sum over the spin density: 3 s on 16 vCPUs (Intel Xeon).", "r²SCAN single point with force-theorem magnetic anisotropy, continued from the converged state (14 atoms, 75 k-points, 600-point k-mesh for the non-self-consistent bands, spin-polarised): 43 s on 16 vCPUs (Intel Xeon).", "r²SCAN+SOC single point, 2 runs (14 atoms, 600 k-points, non-collinear): 76 s to 2.8 min each on 16 vCPUs (Intel Xeon).", "Together these used 79 vCPU-minutes."]}}